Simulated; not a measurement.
{"formula": "La3CoSn3", "space_group": "C2/m", "property": "plasma frequency and Fermi velocity", "method": {"name": "r²SCAN", "program": "The DFT code and BoltzTraP2 26.3.1", "known_error": "In our tests on 28 metals, its plasma frequencies missed the measured ones by 13% in the median and were mostly too high, most of all in the magnets Fe and FeSn, at 1.7 and 2.6 times the measured."}, "notes": ["BoltzTraP2 interpolated the bands from 1030 irreducible k-points. The sums over the Fermi surface are at 300 K, without spin–orbit coupling. The plasma frequency is Drude's, unscreened. All electrons are taken to have one mean free path λ, which isn't calculated. Correlations that make electrons heavier are left out.", "These are the figures of the magnetic order that is given, and can change much with that order.", "The remaining notes are on the crystal's structure and ground state.", "r²SCAN puts the magnetic metals Cr, Fe and Co too low in energy beside many of their compounds, so one that has been made can seem unstable, most of all where that element is among its competing phases.", "r²SCAN can give a metal moments that are too large, or that the real one lacks, and can choose the wrong order."], "caution": "The crystal's structure or ground state is in some doubt; see the notes after the results.", "structure": {"cell": {"a": 11.865, "b": 4.702, "c": 15.475, "beta": 110.56}, "sites": [["La", "4i", 0.0372, 0, 0.3871], ["La", "4i", 0.0948, 0, 0.9174], ["La", "4i", 0.2486, 0, 0.228], ["Co", "4i", 0.2655, 0, 0.5902], ["Sn", "4i", 0.3525, 0, 0.4514], ["Sn", "4i", 0.3756, 0, 0.9254], ["Sn", "4i", 0.4509, 0, 0.7562]], "relaxed_in": "r²SCAN", "starting_structure": "a guess, made by putting other elements into a known structure and scaling its cell"}, "values": {"plasma_frequency_eV": 1.11, "rms_fermi_velocity_1e5_m_per_s": 1.96, "resistivity_times_mean_free_path_1e-16_ohm_m2": 89.3, "lowest_plasma_frequency_eV": 0.93, "highest_plasma_frequency_eV": 1.21, "resistivity_times_mean_free_path_along_best_axis_1e-16_ohm_m2": 68.7, "resistivity_times_mean_free_path_along_worst_axis_1e-16_ohm_m2": 122}, "ground_state": {"method": "r²SCAN", "program": "dft", "energy_above_hull_meV_per_atom": 84, "magnetic_order": "antiferromagnetic"}, "notes_on_the_results": {"notes": ["The plasma frequency is 1.21 eV at 3° from c, 1.18 along b and 0.93 at 3° from the normal to the bc plane, with a root mean square of 1.11. On their own k-mesh, these sums have 0.35 states per eV and atom at the Fermi level.", "The resistivity times λ is 68.7 × 10⁻¹⁶ Ω m² at 7° from c, 92.3 along b and 122 at 7° from the normal to the bc plane, with a harmonic mean of 89.3.", "The remaining notes are on the crystal's structure and ground state.", "A non-collinear magnetic order, of which none was calculated, is likely to be lower."]}, "run_times": {"this_property": ["r²SCAN single point with band energies, 8 runs (14 atoms, 288 k-points, spin-polarised): from 2.6 min (bands at 157 k-points) to 6.1 min (bands at 320 k-points) on 16 vCPUs, summing to 33 min.", "BoltzTraP2, band interpolation and Boltzmann transport, 4 runs (14 atoms, 14 bands): from 3 s (64 irreducible k-points) to 6 s (1,030 irreducible k-points) on 4 vCPUs (Intel Xeon), summing to 15 s.", "Together these used 8.8 vCPU-hours."]}}